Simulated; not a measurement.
{"formula": "EuTl3", "space_group": "Pm-3m", "property": "magnetic moments under pressure", "method": {"name": "r²SCAN, from cells of slightly less and more volume with the shape and atoms relaxed, at 0 K", "program": "our DFT code", "known_error": "In our tests of r²SCAN on three strongly magnetic metals, the net moment's fall with pressure was within 12% of the measured one in two of them, but three times too small in YFe₂, and in 29 crystals whose d ln m/d ln V was 1 or more, another meta-GGA found no magnetic order in half, and typically differed by a factor of two in the rest."}, "notes": ["The values leave out spin–orbit coupling.", "The remaining notes are on the crystal's structure and ground state.", "r²SCAN puts Eu's filled 4f levels too high, which narrows the gap of a compound of divalent Eu or closes it, and its volume can be 5% too small.", "r²SCAN can choose the wrong magnetic order in a metal."], "structure": {"cell": {"a": 4.851}, "sites": [["Eu", "1a", 0, 0, 0], ["Tl", "3c", 0, 0.5, 0.5]], "relaxed_in": "r²SCAN", "starting_structure": "a calculated one from the Materials Project"}, "values": {"log_moment_slope_with_log_volume": 0.06, "hydrostatic_bulk_modulus_GPa": 37.6}, "ground_state": {"method": "r²SCAN", "program": "our DFT code", "energy_above_hull_meV_per_atom": 0, "magnetic_order": "antiferromagnetic"}, "repeats": [{"of": "a calculation under pressure", "report": ["This is VASP's calculation of the response to pressure, in r²SCAN, after the crystal was relaxed again.", "Under pressure: with 2% less and more volume (steps of 0.02 in ln V), and the shape and atoms relaxed, in the same magnetic order, the pressure changes by +0.82 and −0.72 GPa, which is a bulk modulus of 38.5 GPa.", "The integral of the spin density's size, which is 1.83 μB per atom, changes by −0.14% when squeezed and by +0.15% when stretched, so d ln m/d ln V is 0.07.", "To allow for noise, this repeat takes a kink 1.5 times as large as a first run would. It may leave a strained cell's shape less fully relaxed."], "run_times": {"this_calculation": ["The learned potential PET-OMat, finite-difference Hessian to precondition DFT's relaxation, 4 runs (8 atoms): 1 to 7 s each on 4 vCPUs, summing to 10 s."]}}], "notes_on_the_results": {"notes": ["With 2% less and more volume (steps of 0.02 in ln V), and the shape and atoms relaxed, in the same magnetic order, the pressure changes by +0.79 and −0.71 GPa, which is a bulk modulus of 37.6 GPa.", "The integral of the spin density's size, which is 1.84 μB per atom, changes by −0.12% when squeezed and by +0.12% when stretched, so d ln m/d ln V is 0.06."]}, "run_times": {"this_property": ["Our DFT code, r²SCAN relaxation in a fixed cell, 3 runs (8 atoms, 7×7×7 k-mesh, spin-polarised, 1 step): 7 to 9 s each on 16 vCPUs (AMD EPYC), summing to 24 s."]}}